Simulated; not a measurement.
{"formula": "Ti2O2F3", "space_group": "Cc", "property": "dielectric response", "method": {"name": "r²SCAN+U (U = 1.4 eV on Ti) finite displacements for the vibrations and the Born charges, by forces and Berry phases, and HSE06 perturbation theory for the electronic permittivity, at 0 K, in its magnetic order", "program": "dft", "known_error": "In our tests of this method on magnetic insulators in which HSE06 gave a value, most of them with a U, the electronic permittivity was typically 5% from the measured one (12 crystals, whose mean errors reached 10%), and the static one typically 7% (15, many measured at room temperature, whose mean errors reached 21%)."}, "notes": ["Perturbation theory here doesn't take r²SCAN with spin, so the electronic permittivity is HSE06's, on the same structure.", "The indices and the reflectance, at normal incidence, hold well below the gap and above the vibrations, and the polarisability is by Clausius and Mossotti's relation. A single permittivity is a mean over directions, and the single index and the reflectance follow from the mean electronic permittivity. The principal indices are listed lowest first, and the birefringence is their spread.", "Tensors have x along a and y in the plane of a and b, and a Born tensor is that of the atom at its site's listed position, with a row for each direction of the field. An element's sites are numbered in the structure's order.", "The listed frequencies are harmonic, at Γ and transverse, with each degenerate set given once. Stability away from Γ wasn't calculated.", "The static permittivity is for a cell that keeps its shape, so it leaves out any part from a piezoelectric strain.", "The remaining notes are on the crystal's structure and ground state.", "In our tests on five chlorides and bromides, the gap in r²SCAN with a U was up to 1.5 eV too narrow. We have tested no fluoride, whose gap may be several eV too narrow.", "r²SCAN+U can choose the wrong magnetic order, or give one to a crystal that really has none.", "A U can give moments to a compound with one d electron that really has none, as it does the metal SrVO₃, and VO₂, whose ions really pair.", "With a U, an order of the d orbitals can distort a crystal far more than it really does."], "caution": "Some of these results are doubtful; see the notes after them.", "structure": {"cell": {"a": 12.618, "b": 4.789, "c": 5.481, "beta": 103.42}, "sites": [["Ti", "4a", 0, 0.2352, 0], ["Ti", "4a", 0.1935, 0.2597, 0.4149], ["O", "4a", 0.0426, 0.061, 0.3216], ["O", "4a", 0.1333, 0.4299, 0.0669], ["F", "4a", 0.2407, 0.0661, 0.7485], ["F", "4a", 0.3488, 0.3892, 0.4548], ["F", "4a", 0.4471, 0.0557, 0.1887]], "relaxed_in": "r²SCAN+U (U = 1.4 eV on Ti)", "starting_structure": "a guess, made by putting other elements into another crystal's structure, and relaxing or resizing it with learned potentials"}, "values": {"static_permittivity": 21.3, "electronic_permittivity": 3.92, "ionic_permittivity": 17.3, "refractive_index": 1.98, "principal_refractive_indices": [1.926, 1.944, 2.07], "birefringence": 0.144, "reflectance_below_the_gap": 0.108, "electronic_polarisability_Å3_per_formula_unit": 9.49, "static_permittivity_tensor": [[12.1, 0, -4.3], [0, 19.7, 0], [-4.3, 0, 32.0]], "electronic_permittivity_tensor": [[3.76, 0, 0.17], [0, 3.78, 0], [0.17, 0, 4.23]], "born_charges_e": [{"site": "Ti1", "mean": 5.64, "tensor": [[5.01, 0.21, 0], [-0.08, 5.54, -0.05], [-0.25, 0.69, 6.36]]}, {"site": "Ti2", "mean": 3.6, "tensor": [[3.24, -0.58, -0.59], [-0.92, 4.21, 0.5], [-0.85, 0.88, 3.34]]}, {"site": "O1", "mean": -2.46, "tensor": [[-1.56, -0.89, 0.69], [-0.97, -2.78, 1.49], [0.66, 1.68, -3.03]]}, {"site": "O2", "mean": -2.17, "tensor": [[-1.62, -0.61, 0.08], [-1.5, -2.79, 0.74], [1.04, 1.45, -2.1]]}, {"site": "F1", "mean": -1.42, "tensor": [[-0.83, -0.18, 0.12], [-0.17, -1.64, 0.76], [0.16, 0.89, -1.78]]}, {"site": "F2", "mean": -1.61, "tensor": [[-3.35, 0.17, -0.4], [0.04, -0.74, -0.05], [-0.86, -0.02, -0.75]]}, {"site": "F3", "mean": -1.58, "tensor": [[-0.89, 0.21, 0.11], [0.26, -1.81, -1.1], [0.11, -1.02, -2.03]]}], "infrared_active_frequencies_cm-1": [122, 139, 156, 163, 169, 192, 194, 199, 199, 214, 220, 221, 237, 266, 268, 276, 292, 303, 345, 346, 376, 380, 394, 400, 409, 423, 427, 438, 451, 453, 464, 466, 472, 492, 513, 552, 614, 616, 766], "permittivity_that_each_adds": [2.35, 1.65, 0.29, 0.1, 0.09, 1.6, 0.12, 2.01, 0.85, 0.21, 0.04, 0.07, 0.2, 1.14, 0.7, 0.25, 0.63, 0.49, 0.07, 0.06, 0.04, 0.05, 0.25, 0.01, 0.75, 0.02, 0.54, 0.07, 0.55, 0.05, 0.17, 0.5, 0.0, 0.53, 0.21, 0.01, 0.35, 0.31, 0.01], "other_optical_frequencies_cm-1": [], "highest_polar_longitudinal_frequency_cm-1": 831}, "ground_state": {"method": "r²SCAN+U", "program": "dft", "energy_above_hull_meV_per_atom": 17, "magnetic_order": "antiferromagnetic", "kind_of_order_is_decided_in_this_method": false}, "notes_on_the_results": {"notes": ["Of the 17.3 that the ions add to the mean permittivity, 2.35 comes from the vibration at 122 cm⁻¹ (kinetic energy 62% Ti and 33% F), 2.01 from that at 199 cm⁻¹ (69% F and 27% Ti) and 1.65 from that at 139 cm⁻¹ (64% F, 19% Ti and 17% O). The polar vibrations' mean frequency, weighted by what each adds and taken over inverse squares, is 195 cm⁻¹.", "The lowest optical vibration's kinetic energy is 62% Ti and 33% F, and the highest one's 86% O and 12% F.", "Where the gap without exact exchange is narrow or closed, as it is here, HSE06's electronic permittivity can be far off.", "For comparison, the crystal was relaxed again and calculated wholly in PBEsol, with a U of 4 eV on Ti. Its volume there is 1.1% larger. Its gap on the k-mesh is then 1.77 eV. That gives a mean electronic permittivity of 3.95 and a static one of 18.7, with the lowest vibration at 124 cm⁻¹. That relaxation, and any run in PBEsol with phonons or Berry phases, count in this record's times, but not in its values.", "The remaining notes are on the crystal's structure and ground state.", "The crystal's relaxation began in space group P-1 with 14 atoms in the primitive cell, and didn't keep that symmetry.", "Against the structure on which the magnetic orders were first compared, the lowest one's relaxation strains the crystal by up to 1.1% and shifts atoms by up to 0.11 Å."]}, "run_times": {"this_property": ["r²SCAN+U finite-difference Γ-point phonons with their ground state (14 atoms, 162 k-points, spin-polarised): 20 min on 16 vCPUs (AMD EPYC).", "r²SCAN+U single point with Berry-phase polarisation, 43 runs (14 atoms, 448 k-points, spin-polarised): 39 to 78 s each on 16 vCPUs (AMD EPYC), summing to 42 min.", "HSE06 single point (14 atoms, 60 k-points, spin-polarised): 7.9 min on 16 vCPUs (AMD EPYC).", "HSE06 DFPT permittivity and Born charges with their ground state (14 atoms, 60 k-points, further k-points of its own for the field's response, spin-polarised): 9.2 min on 32 vCPUs (AMD EPYC).", "PBEsol+U single point, 4 runs (14 atoms, spin-polarised): from 9 s (36 k-points, light settings) to 21 s (60 k-points) on 4 vCPUs (AMD EPYC), summing to 61 s.", "PBEsol+U single point (14 atoms, 240 k-points, spin-polarised): 25 s on 16 vCPUs (AMD EPYC).", "PBEsol+U search for the lowest filling of the orbitals, 2 runs (14 atoms, 15 k-points, spin-polarised, light settings): 10 to 78 s each on 4 vCPUs (AMD EPYC).", "PBEsol+U relaxation (14 atoms, 60 k-points, spin-polarised, 10 steps): 26 s on 16 vCPUs (AMD EPYC).", "PBEsol+U single point with band energies, 2 runs (14 atoms, 240 k-points, spin-polarised): 26 s (bands at 61 k-points) and 35 s (bands at 235 k-points) on 16 vCPUs (AMD EPYC).", "PBEsol+U DFPT Γ-point phonons, permittivity and Born charges with their ground state (14 atoms, 100 k-points, further k-points of its own for the field's response, spin-polarised): 5.0 min on 16 vCPUs (AMD EPYC).", "Together these used 25 vCPU-hours."]}}